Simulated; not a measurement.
{"formula": "TlAgMnBr4", "space_group": "P2_1/m", "property": "orbital make-up of the electronic states", "method": {"name": "r²SCAN+U+rVV10 (U = 1.7 eV on Mn), with Löwdin's projections of the states", "program": "our DFT code", "known_error": "In our tests on eleven compounds of Cr to Ni, VASP's U, which acts on other orbitals than our DFT code's, gave the d states 1 to 9 points more of the valence edge, in one made the lowest empty state another band's, and moved the d states' centre up by up to 0.4 eV and the anion's p down by up to 0.6 in the five where those were compared, while another choice of orbitals often changes a share by 10 to 60% of itself."}, "notes": ["Our DFT code projects the states on free atoms' orbitals, made orthogonal by Löwdin's method, and our own script averages over energy, so counts and shares are approximate.", "A shell's centre is the mean energy of the middle 80% of its filled states, over all its element's atoms, and its marks are the means around their 10% and 90% points. Its count includes its share of the bonds, so a formally empty shell has one too.", "Energies are from the valence-band top, and states are counted down to −12 eV, or −17 for Tl 6s, Tl 6p and Br 4p. A shell may have gaps between its marks, so its centre is a mean and needn't be a level. Weight in a distant band can pull a mark far out, and the centre too.", "The U lowers the filled states of the shell that it acts on and raises the empty ones, so these figures depend on its size.", "The shares of the highest filled and the lowest empty state are means over any states that are degenerate with them. Those within 0.3 eV can differ, since a flatter band nearby can outweigh that state.", "These states are calculated without spin–orbit coupling, which would split Br 4p and Tl 6p.", "The remaining notes are on the crystal's structure and ground state.", "In our tests on five chlorides and bromides, the gap in r²SCAN with a U was up to 1.5 eV too narrow.", "With spin–orbit coupling a gap in r²SCAN+U+rVV10 is usually too narrow, so it needn't be nearer the real one than the gap without.", "r²SCAN+U+rVV10 can choose the wrong magnetic order, or give one to a crystal that really has none."], "caution": "Some of these results are doubtful; see the notes after them.", "structure": {"cell": {"a": 6.507, "b": 7.354, "c": 8.937, "beta": 104.37}, "sites": [["Tl", "2e", 0.2127, 0.25, 0.0467], ["Ag", "2e", 0.1718, 0.25, 0.5256], ["Mn", "2e", 0.7656, 0.25, 0.6734], ["Br", "2e", 0.5145, 0.25, 0.4136], ["Br", "2e", 0.6338, 0.25, 0.9113], ["Br", "4f", 0.0447, -0.0014, 0.7198]], "relaxed_in": "r²SCAN+U+rVV10 (U = 1.7 eV on Mn)", "starting_structure": "a calculated one from the Alexandria database"}, "values": {"filled_shells": {"Tl 6s": {"electrons_per_atom": 2.0, "centre_eV": -3.85, "lower_mark_eV": -5.0, "upper_mark_eV": -1.0}, "Tl 6p": {"electrons_per_atom": 0.8, "centre_eV": null, "lower_mark_eV": null, "upper_mark_eV": -1.0}, "Ag 4d": {"electrons_per_atom": 9.9, "centre_eV": -2.16, "lower_mark_eV": -3.4, "upper_mark_eV": -0.7}, "Mn 3d": {"electrons_per_atom": 5.2, "centre_eV": -3.33, "lower_mark_eV": -4.2, "upper_mark_eV": -1.1}, "Br 4p": {"electrons_per_atom": 5.5, "centre_eV": -2.12, "lower_mark_eV": -4.0, "upper_mark_eV": -0.6}}, "shares_within_0.3_eV_of_the_valence_band_top_percent": {"Br 4p": 64, "Ag 4d": 26, "Mn 3d": 4, "Tl 6s": 3, "Tl 6p": 1, "the rest": 1}, "shares_within_0.3_eV_of_the_conduction_band_bottom_percent": {"Tl 6p": 32, "Mn 3d": 12, "Br 4p": 10, "the rest": 45}, "shares_of_the_highest_filled_state_percent": {"Br 4p": 69, "Ag 4d": 26, "Mn 3d": 4, "the rest": 1}, "shares_of_the_lowest_empty_state_percent": {"Tl 6p": 38, "Br 4p": 8, "Mn 3d": 6, "the rest": 48}}, "ground_state": {"method": "r²SCAN+U+rVV10", "program": "our DFT code", "energy_above_hull_meV_per_atom": 71, "magnetic_order": "antiferromagnetic"}, "notes_on_the_results": {"notes": ["Part of Tl 6p lies far down, among the s bands, which pull its lower mark down to −14.5 eV, and can pull its centre too, which comes out at −4.64 eV, so neither is given as a value.", "The rest of the states lies in shells that aren't named, such as most elements' outer s, or in no orbital, as between the atoms. At the conduction-band bottom it is so large that the named shells are a poor description. Most metals' empty p shells aren't projected on, so their neighbours' counts and shares take in part of that weight.", "The remaining notes are on the crystal's structure and ground state.", "In rougher runs, whose k-points may differ, another magnetic order lies only 1.7 meV per Mn above the one that is given, and has a gap in r²SCAN+U+rVV10 that is about 0.3 eV wider."]}, "run_times": {"this_property": ["Our DFT code, r²SCAN+U+rVV10 single point with density of states (14 atoms, 48 k-points, 504-point k-mesh for the density of states, spin-polarised): 4.5 min on 16 vCPUs (Intel Xeon)."]}}